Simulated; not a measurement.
{"formula": "Ti6AlSb2", "space_group": "P-62m", "property": "Mössbauer parameters", "of": {"nucleus": "121Sb"}, "method": {"name": "r²SCAN", "program": "dft", "known_error": "In our tests its isomer shifts missed 16 measured ones by 0.5 mm/s on average, and its quadrupole couplings missed 83 measured ones of various elements, three of them Sb's, by 10% in the median."}, "notes": ["The parameters are for atoms at rest. Velocities are for the γ ray of 37.13 keV. The coupling is eQVzz, for the ground level's tabulated quadrupole moment Q of −543 mb (Stone, IAEA, INDC(NDS)-0833, 2021).", "The isomer shift is against InSb, from the density at the nucleus by a straight line that is fitted to the measured shifts of 16 sites. In our tests that line put InSb itself at +0.47 mm/s, and not at zero. How well it ranks similar crystals hasn't been tested.", "Spin–orbit coupling is left out, which can move the gradients at and beside Sb. In our tests it moved some heavy elements' by next to nothing, and Bi's in Bi₂Se₃ by over half."], "structure": {"cell": {"a": 7.088, "c": 3.792}, "sites": [["Ti", "3f", 0.3952, 0, 0], ["Ti", "3g", 0.7619, 0, 0.5], ["Al", "1a", 0, 0, 0], ["Sb", "2d", "1/3", "2/3", 0.5]], "relaxed_in": "r²SCAN", "starting_structure": "a calculated one from the Open Quantum Materials Database"}, "values": {"sites": {"Sb": {"isomer_shift_mm_per_s": 2.17, "quadrupole_coupling_mm_per_s": -2.2, "Vzz_1e21_V_per_m2": 5.02, "asymmetry": 0, "Vzz_axis": "along c"}}}, "ground_state": {"method": "r²SCAN", "program": "dft", "energy_above_hull_meV_per_atom": 45, "magnetic_order": "none"}, "notes_on_the_results": {"notes": ["By Löwdin's projections, Sb's valence shell holds 1.53 s and 3.96 p electrons, of which the p orbital along the axis of Vzz holds 1.29 electrons, and the two across it 1.33 each on average. These counts move charge from anions to cations, so they compare only between sites with like neighbours, and to about 0.03 electron. In our tests an imbalance of under 0.2 electron followed the gradient poorly. In a few test crystals an s electron was worth about −19 mm/s of shift, and a p electron +1."]}, "run_times": {"this_property": ["r²SCAN single point with electric field gradients (9 atoms, 3,168 k-points): 16 s on 16 vCPUs (AMD EPYC).", "r²SCAN single point with electric field gradients (9 atoms, 1,377 k-points): 28 s on 4 vCPUs (AMD EPYC).", "r²SCAN single point (9 atoms, 637 k-points): 29 s on 4 vCPUs (Intel Xeon).", "Together these used 8.1 vCPU-minutes."]}}